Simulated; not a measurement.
{"formula": "Pt3B", "space_group": "Imm2", "property": "electric field gradients and quadrupole couplings", "method": {"name": "r²SCAN", "program": "dft", "known_error": "These runs use's own PAW data, which differ from the ground state's."}, "notes": ["The gradients are for atoms at rest. Vzz is the tensor's principal value of largest size. A coupling is the size of eQVzz/h, for the isotope's tabulated quadrupole moment Q (Stone, IAEA, INDC(NDS)-0833, 2021). A site's number counts its element's sites in the structure's order.", "Spin–orbit coupling is left out, which can move the gradients at and beside Pt. In our tests it moved some heavy elements' by next to nothing, and Bi's in Bi₂Se₃ by over half."], "caution": "Some of these results are doubtful; see the notes after them.", "values": {"sites": {"Pt1": {"Vzz_1e21_V_per_m2": -7.89, "asymmetry": 0.14, "Vzz_axis": "along b"}, "Pt2": {"Vzz_1e21_V_per_m2": 5.78, "asymmetry": 0.83, "Vzz_axis": "at 42° to its shortest bond (to B)"}, "B": {"Vzz_1e21_V_per_m2": -0.3, "asymmetry": 0.89, "isotope": "11B", "quadrupole_coupling_size_MHz": 0.294, "highest_NQR_line_MHz": 0.166}}}, "structure": {"cell": {"a": 2.819, "b": 7.943, "c": 4.822}, "sites": [["Pt", "2a", 0, 0, 0], ["Pt", "4d", 0, 0.1813, 0.4976], ["B", "2b", 0, 0.5, 0.1576]], "relaxed_in": "r²SCAN", "starting_structure": "a calculated one from the Alexandria database"}, "ground_state": {"method": "r²SCAN", "program": "dft", "energy_above_hull_meV_per_atom": 60, "magnetic_order": "none"}, "notes_on_the_results": {"notes": ["By Löwdin's projections in the DFT code, Pt1's d orbitals hold 8.93 electrons, and dxy + dx²−y² − (dxz + dyz)/2 − dz² is −0.18, with z along the axis of Vzz; Pt2's d orbitals hold 8.93 electrons, and dxy + dx²−y² − (dxz + dyz)/2 − dz² is +0.10, with z along the axis of Vzz. These counts move charge from anions to cations, so they compare only between sites with like neighbours, and to about 0.03 electron. A positive imbalance makes Vzz more positive, but uneven p orbitals, which aren't counted, often outweigh it.", "The gradient at Pt1 and Pt2 is what is left of large parts that cancel.", "At B, a coarser mesh of k-points may change the gradient by up to a quarter, or by 0.04 × 10²¹ V/m² where it is small.", "We haven't compared a gradient at Pt1 and Pt2 with measurement, so the known error doesn't cover it.", "Where the asymmetry is near 1, Vzz's sign and axis say little.", "The remaining notes are on the crystal's structure and ground state.", "The crystal lies 60 meV per atom above another structure of this formula, one built by analogy with a form of Be₃B, in space group P222_1."]}, "run_times": {"this_property": ["r²SCAN single point with electric field gradients (4 atoms, 20,480 k-points): 2.2 min on 4 vCPUs (Intel Xeon).", "r²SCAN single point with electric field gradients on a coarser k-mesh as a check (4 atoms, 7,680 k-points): 2.0 min on 4 vCPUs (Intel Xeon).", "r²SCAN single point (4 atoms, 4,320 k-points): 43 s on 4 vCPUs (AMD EPYC).", "Together these used 20 vCPU-minutes."]}}